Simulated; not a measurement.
{"formula": "MnGe3Br8", "space_group": "R-3m", "property": "magnetocrystalline anisotropy and orbital moments", "method": {"name": "r²SCAN with spin–orbit coupling, in the projected form, by second variation", "program": "dft", "known_error": "On insulators with first-row d³ or high-spin d⁵ ions in our tests, it missed the measured anisotropy by up to 0.35 meV per magnetic atom. On eight of those in the DFT code, second variation missed by up to 0.13 meV, which was half of that crystal's measured value, and gave the wrong sign for one with a tiny anisotropy. r²SCAN has no unique form for spins that can tilt. On 60 random magnets with small cells, in the DFT code but with older PAW data and coarser k-meshes, the spin–orbit part in its multicollinear form, which we trust less, differed from the projected form's by a median of 21%, and had the other sign for 6. In the projected form, second variation came within 10% of self-consistent runs for 56 of the 58 of those that had both."}, "notes": ["Spin–orbit coupling is added to the collinear state by second variation. In r²SCAN the spin moments within atomic spheres are Mn ±4.52 μB. This calculation leaves out the U, so its moments and gap differ from the ground state's. Without spin–orbit coupling, and on a rough k-mesh, the gap is about 2.8 eV.", "The anisotropy is for 0 K, and includes the dipolar energy. We haven't tested the orbital moments against measurements.", "The remaining notes are on the crystal's structure and ground state.", "In our tests on five chlorides and bromides, the gap in r²SCAN with a U was up to 1.5 eV too narrow.", "r²SCAN+U+rVV10 can choose the wrong magnetic order, or give one to a crystal that really has none."], "caution": "Some of these results are doubtful; see the notes after them.", "structure": {"cell": {"a": 7.941, "c": 18.941}, "sites": [["Mn", "3a", 0, 0, 0], ["Ge", "9e", 0.5, 0, 0], ["Br", "6c", 0, 0, 0.248], ["Br", "18h", 0.161, 0.839, 0.0825]], "relaxed_in": "r²SCAN+U+rVV10 (U = 1.7 eV on Mn)", "starting_structure": "a calculated one from the Alexandria database"}, "values": {"anisotropy_constant_MJ_per_m3": 0.0042, "anisotropy_energy_meV_per_magnetic_atom": 0.009, "easy_axis": "[0.47 1 −0.80]", "hard_axis": "[0.50 1 0.16]", "direction_is_clear_of_the_known_error": false, "orbital_moments_μB": {"spins along [0.47 1 −0.80]": {"Mn": 0.014}, "spins along [1 0.01 0]": {"Mn": 0.014}}}, "ground_state": {"method": "r²SCAN+U+rVV10", "program": "dft", "energy_above_hull_meV_per_atom": 14, "magnetic_order": "antiferromagnetic"}, "notes_on_the_results": {"notes": ["In the calculated order, spins are opposed in 2/3 of the Mn–Mn pairs at 7.80 Å and in 2/3 at 7.94 Å. The real crystal's pattern can be another.", "The easiest direction comes out as [0.47 1 −0.80]. Spins along [1 0.01 0] cost 0.0090 meV per magnetic atom more, and along [0.50 1 0.16], the hardest, 0.0296. The barrier between the first two is K = 0.0042 MJ/m³. K is less than semilocal functionals usually miss by in an insulator, so which direction is easier isn't settled. The order has less symmetry than the crystal, and this is for the domain whose spins are reversed by the shortest step along [211] and kept by that along [1 2 −1].", "In meV per magnetic atom, the energy along [1 0.01 0] less that along [0.47 1 −0.80] is made of +0.0091 from spin–orbit coupling in second variation and −0.0002 from the dipolar fields between the atoms (without a sample's shape). Half the change in each element's spin–orbit energy is Mn +0.0090, Ge +0.0022, Br −0.0014. That splits what two elements cause together equally between them, and would add up to the first part if second order were exact.", "Orbital moments are means over a site's atoms, projected on orthogonalised (Löwdin) atomic orbitals, in second variation, and positive where parallel to the atom's spin.", "The dipolar part is summed over the spin density of the run without spin–orbit coupling. It leaves out each atom's field on itself, taking an atom to be all the points that lie nearest to it. With touching spheres as the atoms, it would be −0.0001 meV per magnetic atom, in place of −0.0002.", "In its projected form, r²SCAN sees the spin density only along the direction that is being tested, so a tilt of the spins away from that direction has no exchange field.", "The finest k-mesh has 144 points, with a smearing of 0.05 eV. The directions are compared by their free energies at that smearing. The PAW data and the cutoff, of 528 eV, are the defaults of the DFT code.", "The remaining notes are on the crystal's structure and ground state.", "The crystal's relaxation began in space group C2/m with 12 atoms in the primitive cell, and ended within 0.03 Å of the higher symmetry of space group R-3m.", "The spins lie 7.8 Å or more apart and hardly couple, so they would be paramagnetic at all but the lowest temperatures."]}, "run_times": {"this_property": ["r²SCAN single point (24 atoms, 18 k-points, spin-polarised): 26 s on 8 vCPUs (Intel Xeon).", "NumPy and SciPy, dipolar sum over the spin density: 20 s on 8 vCPUs (Intel Xeon).", "r²SCAN single point with force-theorem magnetic anisotropy, continued from the converged state, 2 runs (24 atoms, 18 k-points, spin-polarised): 1.8 min and 6.3 min (144-point k-mesh for the non-self-consistent bands) on 8 vCPUs (Intel Xeon).", "Together these used 71 vCPU-minutes."]}}